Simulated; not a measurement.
{"material": "amorphous In₁₄Ge₁₁Te₇₅", "family": "selector and phase-change alloys", "design": {"base": "Te", "second": "In", "second_percent": 14, "third": "Ge", "third_percent": 11, "fourth": null, "fourth_percent": 0}, "nominal_atomic_percent": {"Ge": 11.0, "In": 14.0, "Te": 75.0}, "method": "One cell of this glass, which learned potentials quenched from the melt and DFT then relaxed. One cell's values scatter about the glass's. The melts were cooled under a load, which was chosen to bring six trial glasses near their measured densities. So fast a quench leaves more disorder than a real glass has, and the composition may really crystallise or unmix. VASP then calculated the cells in r²SCAN+rVV10 at one k-point, without spin. A cell counts as relaxed if no force is over 0.15 eV/Å. A learned potential proposes how the ions follow a strain or a field, and directions in which it slides are pinned. That can leave one cell's modulus a fifth too high. The moduli are Voigt's averages, an upper bound. Neighbours are counted within 0.4 Å of the sum of their covalent radii but not across four-membered rings, and their means are over the atoms. The mean bond length averages each kind of bond's median. The formation energy is from the elements' crystals and molecules, whose runs had their own cutoff and k-meshes, with no correction. The electrons' responses are plain r²SCAN's. The spectrum is of independent electrons on a finer mesh, with the empty bands raised by HSE06's shift. Tauc's line is fitted where α is 100,000 to 400,000 per cm. The index is at 1550 nm, from that spectrum alone. The index leaves out the defects' absorption, below the Tauc gap or under 0.25 eV in r²SCAN. A nearly gapless cell's index can be a fifth from the others'.", "check_against_measurements": {"summary": "Against measurements on chalcogenide films and glasses, this method's mean error, and its root-mean-square error in a change, were: density 3% low and 4% (32 cases, and 1 with no value); Young's modulus 14% low and 20% (32 cases); index 7% high and 11% (18 cases); dielectric constant κ 4% high and 24% (8 cases, and 2 with no value); Tauc gap 22% low and 29% (27 cases). Over amorphous materials of all sorts, they were 1% high and 2% for 50 bond lengths, and 1% high and 13% for 53 coordination numbers. Between like materials the Tauc gap did no better than predicting no change. There were too few cases to judge dielectric constant κ. No formation energy or thermal conductivity was compared.", "properties": {"density": {"bar": "met", "least_change_taken_as_resolved": "10%"}, "Young's modulus": {"bar": "missed, with an error in a change of 20%, against a bar of 13% and 44% for predicting no change", "least_change_taken_as_resolved": "22%"}, "refractive index": {"bar": "missed, with an error in a change of 11%, against a bar of 3.5% and 22% for predicting no change", "least_change_taken_as_resolved": "13%"}, "mean bond length": {"bar": "missed, with an error in a change of 2.7% among films, against a bar of 2% and 22% for predicting no change", "least_change_taken_as_resolved": "4%"}, "mean coordination number": {"bar": "missed, with an error in a change of 13% (15% among films), against a bar of 10% and 69% for predicting no change", "least_change_taken_as_resolved": "17%"}}, "failed": {"Tauc gap, between like materials": "an error in a change of 29%, against a bar of 9% and 24% for predicting no change"}}, "atoms_in_the_cell": {"Ge": 11, "In": 14, "Te": 75}, "density_g_per_cm3": 5.641, "youngs_modulus_gpa": 21.624, "mean_coordination": 2.76, "mean_bond_length_angstrom": 2.788, "formation_energy_ev_per_atom": -0.052, "bulk_modulus_gpa": 17.21, "shear_modulus_gpa": 8.378, "failures": [], "structure_from_the_learned_potential": {"cubic_cell_side_angstrom": 15.135, "positions_angstrom": {"Ge": [[14.528, 8.743, 7.33], [7.091, 3.885, 1.373], [9.743, 0.233, 11.04], [7.839, 12.04, 10.1], [3.361, 1.55, 7.711], [4.658, 14.152, 6.382], [15.062, 7.89, 11.548], [3.803, 4.413, 9.977], [8.816, 12.115, 5.953], [10.495, 3.274, 9.925], [6.934, 10.422, 5.432]], "In": [[1.597, 12.194, 11.861], [1.425, 8.164, 2.374], [4.235, 4.162, 14.561], [3.035, 9.328, 6.735], [5.036, 11.958, 12.657], [9.981, 9.314, 2.955], [11.096, 9.218, 7.315], [11.791, 0.199, 4.141], [9.086, 13.119, 13.782], [8.095, 5.357, 12.701], [13.959, 4.52, 3.384], [6.942, 4.188, 8.675], [8.745, 13.0, 2.374], [2.266, 8.97, 10.398]], "Te": [[2.259, 2.624, 13.399], [13.607, 3.556, 14.495], [10.892, 9.729, 0.342], [4.673, 3.432, 2.121], [3.042, 6.059, 11.893], [0.963, 6.647, 0.079], [11.888, 3.028, 4.818], [8.957, 10.049, 11.443], [1.216, 1.691, 4.008], [0.109, 13.48, 2.007], [2.514, 14.753, 2.769], [1.789, 2.936, 9.228], [4.577, 11.738, 5.391], [9.754, 5.211, 6.478], [4.696, 5.848, 7.985], [11.17, 13.397, 11.844], [1.486, 11.584, 0.535], [12.091, 0.474, 1.37], [5.67, 2.747, 10.736], [1.385, 7.287, 8.16], [0.574, 3.165, 1.675], [8.738, 2.59, 2.785], [6.874, 3.138, 13.958], [5.256, 11.68, 9.585], [0.372, 5.281, 11.574], [11.085, 12.479, 0.825], [7.358, 14.307, 11.508], [3.479, 14.341, 11.909], [7.303, 14.609, 0.526], [0.544, 4.868, 5.607], [12.711, 7.174, 6.329], [7.5, 6.534, 1.419], [3.061, 9.961, 13.062], [8.549, 8.867, 8.343], [14.48, 8.528, 14.028], [13.502, 2.466, 7.07], [12.862, 6.661, 1.861], [11.172, 3.082, 0.989], [11.057, 10.974, 5.048], [13.526, 1.218, 11.179], [9.694, 1.16, 8.606], [12.562, 7.977, 10.698], [4.495, 7.823, 4.801], [10.118, 6.19, 14.459], [12.181, 5.312, 12.781], [14.308, 12.494, 13.167], [13.193, 13.618, 7.994], [13.853, 13.86, 5.318], [12.803, 4.237, 9.045], [5.274, 0.658, 4.373], [5.182, 12.801, 0.429], [0.477, 10.441, 5.626], [5.086, 6.945, 15.036], [7.471, 10.726, 13.702], [9.086, 5.529, 10.037], [9.009, 14.527, 4.743], [0.043, 0.012, 9.307], [8.058, 7.402, 6.033], [14.141, 8.905, 3.479], [1.731, 11.484, 9.167], [7.39, 10.508, 2.754], [5.012, 8.863, 9.061], [3.189, 10.269, 2.328], [5.459, 0.26, 8.584], [14.549, 0.1, 13.472], [3.348, 0.27, 14.5], [10.45, 6.578, 3.292], [2.552, 5.965, 3.888], [13.167, 10.227, 9.102], [9.674, 12.736, 8.37], [7.75, 3.347, 6.165], [2.087, 14.693, 6.636], [6.101, 7.379, 12.475], [4.37, 2.935, 5.706], [10.4, 2.381, 12.382]]}}, "structure_relaxed_by_dft": {"cubic_cell_side_angstrom": 15.219, "positions_angstrom": {"Ge": [[14.683, 8.794, 7.243], [7.546, 3.934, 1.506], [9.682, 0.354, 11.135], [7.896, 12.03, 10.108], [3.331, 1.506, 7.829], [4.455, 14.244, 6.335], [15.084, 7.93, 11.521], [3.798, 4.437, 10.131], [9.021, 12.266, 6.0], [10.555, 3.348, 9.999], [7.091, 10.675, 5.508]], "In": [[1.517, 12.407, 11.837], [1.402, 8.319, 2.224], [4.598, 4.097, 14.935], [3.125, 9.097, 6.596], [5.043, 12.085, 12.654], [9.961, 9.279, 3.093], [11.191, 9.27, 7.366], [12.008, 0.239, 4.263], [9.12, 13.111, 13.809], [8.161, 5.478, 12.797], [13.826, 4.376, 3.331], [6.964, 4.157, 8.749], [8.827, 13.097, 2.346], [2.264, 8.981, 10.402]], "Te": [[2.563, 2.802, 13.585], [13.991, 3.637, 14.547], [10.803, 9.706, 0.427], [5.162, 3.549, 2.416], [2.926, 6.079, 11.998], [1.068, 6.842, 15.105], [11.8, 3.03, 5.069], [9.067, 10.119, 11.526], [1.034, 1.598, 4.117], [15.011, 13.049, 2.308], [2.087, 14.58, 2.887], [1.768, 2.962, 9.35], [4.63, 11.806, 5.424], [9.587, 5.578, 6.359], [4.655, 5.819, 8.101], [11.189, 13.591, 11.913], [1.379, 11.662, 0.477], [12.584, 0.379, 1.497], [5.681, 2.779, 10.87], [1.39, 7.251, 8.123], [0.623, 3.206, 1.734], [9.201, 2.495, 2.814], [7.214, 3.165, 14.165], [5.261, 11.685, 9.585], [0.306, 5.295, 11.413], [11.16, 12.451, 0.834], [7.358, 14.317, 11.495], [3.438, 14.536, 12.024], [7.34, 14.665, 0.47], [0.449, 4.806, 5.553], [12.791, 7.189, 6.388], [7.952, 6.58, 1.565], [2.973, 10.166, 13.087], [8.625, 8.96, 8.424], [14.325, 8.394, 13.967], [13.779, 2.797, 7.117], [12.95, 6.697, 1.818], [11.661, 2.977, 0.953], [11.176, 10.992, 5.043], [13.433, 1.183, 11.146], [9.597, 1.327, 8.678], [12.588, 8.097, 10.678], [4.497, 7.425, 4.741], [10.333, 6.212, 14.433], [12.287, 5.231, 12.677], [14.411, 12.761, 13.317], [13.13, 13.928, 8.304], [13.763, 13.715, 5.644], [12.709, 4.519, 9.019], [5.081, 0.631, 4.33], [5.361, 12.71, 0.385], [0.706, 10.397, 5.561], [5.184, 6.903, 0.006], [7.442, 10.745, 13.759], [9.107, 5.575, 10.095], [9.145, 14.608, 4.73], [0.129, 15.155, 9.528], [7.896, 7.96, 5.919], [14.12, 8.827, 3.332], [1.875, 11.586, 9.192], [7.425, 10.639, 2.829], [5.004, 8.863, 9.045], [3.202, 10.416, 2.239], [5.354, 0.015, 8.6], [14.465, 0.339, 13.555], [3.092, 0.271, 14.627], [10.472, 6.425, 3.318], [2.376, 5.97, 3.637], [13.352, 10.312, 9.059], [9.792, 12.829, 8.433], [7.614, 3.648, 6.079], [1.871, 14.87, 6.678], [6.017, 7.353, 12.628], [4.389, 2.898, 5.857], [10.609, 2.492, 12.46]]}}, "run_times": ["melt and quench on a learned NEP in LAMMPS, and an anneal on PET-MAD-S 1.6, 6 runs (100 atoms): 756 to 1,438 s each on 4 vCPUs (AMD EPYC, Intel Xeon).", "r²SCAN+rVV10 relaxation in VASP, 6 runs (100 atoms): 972 to 4,157 s each on 16 vCPUs (AMD EPYC).", "r²SCAN response to a field in VASP, with no result, 3 runs: 126 to 5,978 s each on 16 vCPUs (AMD EPYC, Intel Xeon).", "r²SCAN+rVV10 elastic constants in VASP, 6 runs (100 atoms): 1,029 to 2,139 s each on 16 vCPUs (AMD EPYC, Intel Xeon).", "HSE06 levels in VASP, 4 runs (100 atoms): 186 to 273 s each on 16 vCPUs (AMD EPYC, Intel Xeon).", "r²SCAN optical spectrum in VASP, 4 runs (100 atoms): 385 to 594 s each on 16 vCPUs (AMD EPYC, Intel Xeon).", "r²SCAN response to a field in VASP (100 atoms): 1,741 s on 16 vCPUs (Intel Xeon).", "r²SCAN+rVV10 force constants in VASP (100 atoms): 558 s on 16 vCPUs (AMD EPYC)."]}